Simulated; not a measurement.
{"formula": "SrSn2", "space_group": "Fd-3m", "property": "plasma frequency and Fermi velocity", "method": {"name": "r²SCAN", "program": "The DFT code and BoltzTraP2 26.3.1", "known_error": "In our tests on 28 metals, its plasma frequencies missed the measured ones by 13% in the median and were mostly too high, most of all in the magnets Fe and FeSn, at 1.7 and 2.6 times the measured."}, "caution": "Some of these results are doubtful; see the notes after them.", "values": {"plasma_frequency_eV": null, "rms_fermi_velocity_1e5_m_per_s": null, "resistivity_times_mean_free_path_1e-16_ohm_m2": null}, "structure": {"origin_choice": 2, "cell": {"a": 8.995}, "sites": [["Sr", "8a", 0.125, 0.125, 0.125], ["Sn", "16d", 0.5, 0.5, 0.5]], "relaxed_in": "r²SCAN", "starting_structure": "a calculated one from the Alexandria database"}, "ground_state": {"method": "r²SCAN", "program": "dft", "energy_above_hull_meV_per_atom": 143, "magnetic_order": "none"}, "notes_on_the_results": {"notes": ["The sums over the Fermi surface are at 300 K, without spin–orbit coupling. The plasma frequency is Drude's, unscreened. All electrons are taken to have one mean free path λ, which isn't calculated. Correlations that make electrons heavier are left out. The figures below failed a check, so they are only a guide, and aren't given as values.", "The plasma frequency is 4.28 eV in all directions. The root-mean-square velocity is 8.75 × 10⁵ m/s. On their own k-mesh, these sums have 0.28 states per eV and atom at the Fermi level.", "The resistivity times λ is 26.4 × 10⁻¹⁶ Ω m² in all directions.", "These figures aren't quite converged: between the two densest k-meshes that were used, the plasma frequency differs by 5%.", "These figures fail our check of the slopes at some points, where the interpolated ones are about 7% too shallow.", "The remaining notes are on the crystal's structure and ground state.", "The crystal lies 143 meV per atom above another structure of this formula, one built by analogy with a form of CaGe₂, in space group P6_3mc."]}, "run_times": {"this_property": ["r²SCAN single point with band energies, 6 runs (6 atoms): from 9 s (6×6×6 k-mesh, bands at 22 k-points) to 18 s (8×8×8 k-mesh, bands at 120 k-points) on 4 vCPUs (Intel Xeon), summing to 76 s.", "r²SCAN single point with band energies, 29 runs (6 atoms): from 7 s (8×8×8 k-mesh, bands at 320 k-points) to 53 s (6×6×6 k-mesh, bands at 2,608 k-points) on 16 vCPUs, summing to 12 min.", "BoltzTraP2, band interpolation and Boltzmann transport, 6 runs (6 atoms): from 11 s (5 bands, 120 irreducible k-points) to 67 s (8 bands, 1,903 irreducible k-points) on 4 vCPUs (AMD EPYC), summing to 2.6 min.", "BoltzTraP2, band interpolation and Boltzmann transport, 2 runs (6 atoms, 8 bands): 5.6 min (5,216 irreducible k-points) and 39 min (14,190 irreducible k-points) on 32 vCPUs.", "Together these used 27 vCPU-hours."]}}